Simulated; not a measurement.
{"formula": "Rb2LiRhCl6", "space_group": "P-3m1", "property": "orbital make-up of the electronic states", "method": {"name": "r²SCAN+rVV10, with Löwdin's projections of the states", "program": "our DFT code", "known_error": "In our tests on 61 crystals, our DFT code and VASP agreed within 0.05 eV on a centre and 1 point on a share nine times in ten, but another choice of orbitals often changes a share by 10 to 60% of itself, and typically moves a centre by 0.1 eV, or by 0.3 for an early metal's d and 0.7 for a metal's p."}, "notes": ["Our DFT code projects the states on free atoms' orbitals, made orthogonal by Löwdin's method, and our own script averages over energy, so counts and shares are approximate.", "A shell's centre is the mean energy of the middle 80% of its filled states, over all its element's atoms, and its marks are the means around their 10% and 90% points. Its count includes its share of the bonds, so a formally empty shell has one too.", "Energies are from the valence-band top, and states are counted down to −12 eV, or −17 for Rb 4p and Cl 3p. A shell may have gaps between its marks, so its centre is a mean and needn't be a level. Weight in a distant band can pull a mark far out, and the centre too.", "The shares of the highest filled and the lowest empty state are means over any states that are degenerate with them. Those within 0.3 eV can differ, since a flatter band nearby can outweigh that state.", "The rest of the states lies in shells that aren't named, such as most elements' outer s, or in no orbital, as between the atoms. Most metals' empty p shells aren't projected on, so their neighbours' counts and shares take in part of that weight.", "These states are calculated without spin–orbit coupling, which would split Rb 4p.", "The remaining notes are on the crystal's structure and ground state.", "In our tests on compounds of Rh, Ir, Pd, Pt or Au with oxygen or a halogen, the gap in r²SCAN+rVV10 was typically 30 to 50% narrower than HSE06's, which may itself be too wide."], "values": {"filled_shells": {"Rb 4p": {"electrons_per_atom": 6.0, "centre_eV": -9.45, "lower_mark_eV": -9.5, "upper_mark_eV": -9.4}, "Rh 4d": {"electrons_per_atom": 7.6, "centre_eV": -2.06, "lower_mark_eV": -4.3, "upper_mark_eV": -0.1}, "Cl 3p": {"electrons_per_atom": 5.5, "centre_eV": -2.46, "lower_mark_eV": -4.2, "upper_mark_eV": -1.0}}, "shares_within_0.3_eV_of_the_valence_band_top_percent": {"Rh 4d": 60, "Cl 3p": 39, "the rest": 1}, "shares_within_0.3_eV_of_the_conduction_band_bottom_percent": {"Rh 4d": 52, "Cl 3p": 40, "the rest": 8}, "shares_of_the_highest_filled_state_percent": {"Rh 4d": 58, "Cl 3p": 41, "the rest": 1}, "shares_of_the_lowest_empty_state_percent": {"Rh 4d": 53, "Cl 3p": 37, "the rest": 10}}, "structure": {"cell": {"a": 6.888, "c": 5.928}, "sites": [["Rb", "2d", "1/3", "2/3", 0.2634], ["Li", "1a", 0, 0, 0], ["Rh", "1b", 0, 0, 0.5], ["Cl", "6i", 0.1606, 0.8394, 0.7311]], "relaxed_in": "r²SCAN+rVV10", "starting_structure": "a calculated one from the Materials Project"}, "ground_state": {"method": "r²SCAN+rVV10", "program": "our DFT code", "energy_above_hull_meV_per_atom": 0, "magnetic_order": "none"}, "notes_on_the_results": {"notes": ["The highest energy at which Rb 4p holds most of the states is −9.34 eV, and the next band begins 4.45 eV above that."]}, "run_times": {"this_property": ["Our DFT code, r²SCAN+rVV10 single point with density of states (10 atoms, 5×5×5 k-mesh, 10×10×10 k-mesh for the density of states): 12 s on 16 vCPUs (AMD EPYC)."]}}